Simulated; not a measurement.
{"material": "amorphous In₆₂Zn₂₄Al₁₄ oxide", "family": "amorphous oxide semiconductors", "design": {"base": "In", "second": "Al", "second_percent": 14, "third": "Zn", "third_percent": 24, "fourth": null, "fourth_percent": 0}, "nominal_atomic_percent": {"Al": 5.88, "In": 26.05, "O": 57.98, "Zn": 10.08}, "method": "One cell of this glass, which learned potentials quenched from the melt and DFT then relaxed. One cell's values scatter about the glass's. Springs kept the hot anions from pairing. So fast a quench leaves more disorder than a real glass has, and the composition may really crystallise or unmix. VASP then calculated the cells in r²SCAN+rVV10 at one k-point, without spin. A cell counts as relaxed if no force is over 0.15 eV/Å. A learned potential proposes how the ions follow a strain or a field, and directions in which it slides are pinned. That can leave one cell's modulus a fifth too high. The moduli are Voigt's averages, an upper bound. Neighbours are counted within 1.32 times the cation's usual distance to its three nearest anions, and their means are over the cations. The mean bond length averages each kind of bond's median. The formation energy is from the elements' crystals and molecules, whose runs had their own cutoff and k-meshes, with no correction. The electrons' responses are plain r²SCAN's. The spectrum is of independent electrons on a finer mesh, with the empty bands raised by HSE06's shift. Tauc's line is fitted where α is 30,000 to 200,000 per cm, and no gap is given where it ends well below the cells' lowest transitions. The index is at 633 nm, from ε∞ in a finite field, with that spectrum's dispersion.", "check_against_measurements": {"summary": "Against measurements on dense films and bulk glasses of oxides and oxynitrides, this method's mean error, and its root-mean-square error in a change, were: density 1% low and 5% (45 cases); Young's modulus 18% low and 21% (29 cases); index 1% high and 3% (34 cases); dielectric constant κ 3% low and 37% (76 cases); Tauc gap 13% low and 23% (31 cases, and 1 with no value). Over amorphous materials of all sorts, they were 1% high and 2% for 50 bond lengths, and 1% high and 13% for 53 coordination numbers. No formation energy or thermal conductivity was compared.", "properties": {"density": {"bar": "met", "least_change_taken_as_resolved": "12%"}, "Young's modulus": {"bar": "missed, with an error in a change of 21% (23% among films), against a bar of 11% and 64% for predicting no change", "least_change_taken_as_resolved": "26%"}, "refractive index": {"bar": "missed, with an error in a change of 4.1% among films, against a bar of 3.5% and 19% for predicting no change", "least_change_taken_as_resolved": "7%"}, "dielectric constant κ": {"bar": "missed, with an error in a change of 37% (45% among films), against a bar of 15% and 90% for predicting no change", "least_change_taken_as_resolved": "57%"}, "mean bond length": {"bar": "missed, with an error in a change of 2.7% among films, against a bar of 2% and 22% for predicting no change", "least_change_taken_as_resolved": "4%"}, "mean coordination number": {"bar": "missed, with an error in a change of 13% (15% among films), against a bar of 10% and 69% for predicting no change", "least_change_taken_as_resolved": "17%"}}}, "atoms_in_the_cell": {"Al": 6, "In": 26, "O": 58, "Zn": 10}, "density_g_per_cm3": 6.292, "youngs_modulus_gpa": 114.851, "mean_coordination": 5.214, "mean_bond_length_angstrom": 2.088, "formation_energy_ev_per_atom": -1.929, "bulk_modulus_gpa": 114.819, "shear_modulus_gpa": 43.071, "failures": [], "structure_from_the_learned_potential": {"cubic_cell_side_angstrom": 10.789, "positions_angstrom": {"Al": [[5.346, 8.697, 9.131], [10.317, 8.012, 6.136], [6.683, 8.711, 1.271], [3.672, 3.758, 7.173], [1.675, 2.309, 9.651], [4.634, 3.852, 4.141]], "In": [[7.822, 0.049, 6.42], [4.19, 9.129, 3.047], [1.82, 4.346, 2.184], [0.972, 4.944, 7.5], [7.792, 0.344, 2.738], [7.813, 3.256, 4.049], [0.513, 6.361, 10.619], [8.289, 8.268, 8.677], [6.421, 3.072, 7.311], [5.454, 5.527, 1.857], [7.835, 0.584, 9.957], [7.931, 8.112, 4.402], [2.43, 9.946, 5.612], [8.958, 6.104, 1.903], [10.397, 2.178, 1.414], [4.468, 0.586, 8.577], [4.87, 1.507, 1.798], [10.1, 9.266, 0.252], [0.28, 1.565, 4.928], [9.662, 2.524, 7.595], [2.362, 10.181, 0.253], [0.372, 10.619, 7.953], [6.676, 3.17, 0.257], [2.537, 8.161, 8.403], [6.004, 5.814, 9.047], [0.989, 8.092, 3.202]], "O": [[10.038, 8.019, 4.411], [7.322, 5.104, 0.94], [3.356, 0.188, 1.941], [8.21, 10.081, 0.934], [1.088, 9.319, 9.606], [6.661, 8.376, 10.257], [3.541, 9.717, 7.446], [6.829, 2.151, 2.241], [4.753, 5.984, 10.639], [8.945, 4.986, 3.658], [4.922, 4.174, 5.848], [9.259, 10.099, 9.139], [1.069, 2.552, 3.12], [0.93, 8.811, 6.841], [1.4, 2.91, 0.494], [8.742, 2.301, 0.109], [9.791, 0.724, 6.433], [4.747, 7.425, 8.049], [4.66, 3.473, 0.887], [6.175, 4.585, 3.634], [9.312, 1.755, 3.342], [10.676, 3.448, 5.946], [7.591, 10.117, 4.496], [2.773, 8.002, 4.486], [4.482, 1.991, 7.06], [4.5, 10.078, 4.942], [10.621, 7.611, 1.525], [2.361, 3.557, 8.587], [5.846, 1.204, 10.249], [2.572, 4.868, 6.247], [3.89, 8.97, 10.086], [3.634, 4.991, 3.233], [9.978, 4.41, 8.498], [7.298, 4.049, 9.197], [7.704, 4.31, 6.142], [9.558, 7.37, 10.013], [1.095, 10.329, 4.002], [1.056, 5.805, 3.587], [6.17, 9.888, 7.99], [5.195, 7.649, 1.885], [4.813, 4.223, 8.447], [6.85, 1.803, 5.444], [7.788, 7.773, 2.337], [1.63, 6.412, 8.85], [10.218, 4.8, 0.815], [2.856, 1.01, 9.778], [1.639, 0.896, 6.461], [4.263, 2.206, 3.768], [2.322, 5.651, 0.634], [5.908, 10.145, 2.1], [7.785, 1.568, 8.019], [8.783, 8.757, 6.658], [6.137, 7.447, 5.194], [10.381, 6.268, 6.447], [0.421, 0.149, 1.125], [0.195, 1.656, 8.979], [7.413, 6.621, 7.836], [2.488, 8.54, 1.716]], "Zn": [[8.789, 5.448, 7.281], [10.488, 5.055, 4.755], [3.557, 7.325, 0.627], [5.151, 8.66, 6.386], [9.02, 4.255, 10.183], [2.707, 6.052, 4.713], [6.326, 5.603, 5.505], [3.536, 4.45, 10.189], [4.996, 1.15, 5.206], [1.713, 0.759, 2.666]]}}, "structure_relaxed_by_dft": {"cubic_cell_side_angstrom": 10.766, "positions_angstrom": {"Al": [[5.34, 8.671, 9.117], [10.302, 7.995, 6.122], [6.684, 8.698, 1.268], [3.655, 3.735, 7.158], [1.659, 2.298, 9.621], [4.626, 3.851, 4.138]], "In": [[7.799, 0.04, 6.406], [4.189, 9.112, 3.035], [1.83, 4.339, 2.181], [0.97, 4.924, 7.481], [7.775, 0.351, 2.738], [7.801, 3.254, 4.046], [0.517, 6.333, 10.588], [8.268, 8.239, 8.653], [6.401, 3.057, 7.293], [5.46, 5.522, 1.855], [7.814, 0.572, 9.941], [7.924, 8.081, 4.395], [2.422, 9.933, 5.593], [8.956, 6.092, 1.907], [10.371, 2.206, 1.403], [4.457, 0.578, 8.56], [4.858, 1.509, 1.792], [10.079, 9.244, 0.253], [0.261, 1.564, 4.918], [9.609, 2.533, 7.586], [2.349, 10.163, 0.261], [0.361, 10.6, 7.936], [6.662, 3.163, 0.246], [2.529, 8.147, 8.379], [5.974, 5.794, 9.004], [0.993, 8.071, 3.19]], "O": [[10.027, 8.0, 4.396], [7.333, 5.089, 0.931], [3.347, 0.19, 1.941], [8.19, 10.05, 0.933], [1.084, 9.285, 9.589], [6.657, 8.341, 10.235], [3.54, 9.701, 7.42], [6.817, 2.157, 2.241], [4.763, 5.974, 10.621], [8.908, 5.005, 3.672], [4.923, 4.167, 5.85], [9.24, 10.064, 9.122], [1.071, 2.56, 3.122], [0.934, 8.794, 6.828], [1.419, 2.91, 0.486], [8.717, 2.296, 0.101], [9.759, 0.726, 6.423], [4.727, 7.406, 8.031], [4.648, 3.475, 0.892], [6.167, 4.585, 3.637], [9.298, 1.763, 3.346], [10.645, 3.444, 5.937], [7.586, 10.083, 4.484], [2.773, 7.99, 4.487], [4.459, 1.977, 7.04], [4.494, 10.057, 4.922], [10.603, 7.591, 1.51], [2.341, 3.537, 8.551], [5.82, 1.195, 10.239], [2.566, 4.843, 6.219], [3.89, 8.971, 10.067], [3.634, 4.989, 3.224], [9.965, 4.41, 8.501], [7.277, 4.044, 9.16], [7.705, 4.28, 6.135], [9.529, 7.316, 9.98], [1.073, 10.302, 3.992], [1.054, 5.798, 3.567], [6.17, 9.864, 7.988], [5.197, 7.638, 1.887], [4.781, 4.194, 8.449], [6.836, 1.792, 5.427], [7.784, 7.758, 2.33], [1.639, 6.389, 8.824], [10.218, 4.76, 0.846], [2.831, 0.994, 9.738], [1.631, 0.899, 6.442], [4.245, 2.207, 3.759], [2.323, 5.641, 0.628], [5.896, 10.133, 2.088], [7.749, 1.551, 8.009], [8.771, 8.739, 6.644], [6.118, 7.436, 5.172], [10.367, 6.258, 6.439], [0.408, 0.166, 1.115], [0.17, 1.656, 8.961], [7.374, 6.611, 7.785], [2.484, 8.521, 1.712]], "Zn": [[8.774, 5.443, 7.273], [10.472, 5.048, 4.745], [3.559, 7.308, 0.621], [5.126, 8.636, 6.358], [8.991, 4.276, 10.176], [2.707, 6.042, 4.702], [6.323, 5.599, 5.509], [3.521, 4.441, 10.172], [4.98, 1.145, 5.196], [1.709, 0.767, 2.668]]}}, "run_times": ["melt and quench on the learned potential PET-MAD-S 1.6 (with VASP's single points, to correct its pressure), 6 runs (100 atoms): 2,426 to 4,687 s each on 16 vCPUs (AMD EPYC, Intel Xeon).", "r²SCAN+rVV10 relaxation in VASP, 6 runs (100 atoms): 973 to 3,376 s each on 16 vCPUs (AMD EPYC).", "r²SCAN response to a field in VASP, 4 runs (100 atoms): 1,600 to 4,531 s each on 16 vCPUs (AMD EPYC, Intel Xeon).", "r²SCAN+rVV10 force constants in VASP, 4 runs (100 atoms): 1,310 to 2,181 s each on 16 vCPUs (AMD EPYC, Intel Xeon).", "r²SCAN+rVV10 elastic constants in VASP, 6 runs (100 atoms): 2,078 to 4,533 s each on 16 vCPUs (AMD EPYC).", "HSE06 levels in VASP, 4 runs (100 atoms): 272 to 608 s each on 16 vCPUs (AMD EPYC, Intel Xeon).", "r²SCAN optical spectrum in VASP, 4 runs (100 atoms): 988 to 2,670 s each on 16 vCPUs (AMD EPYC, Intel Xeon)."]}